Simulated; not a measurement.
{"formula": "Mo3Cr4", "space_group": "I4/mmm", "property": "altermagnetism and spin splitting", "method": {"name": "r²SCAN", "program": "dft", "known_error": "Its classing of a given order agreed with a second analysis for all 137 antiferromagnets in our tests, so it is as sure as the calculated order and structure."}, "notes": ["The remaining notes are on the crystal's structure and ground state.", "r²SCAN puts the magnetic metals Cr, Fe and Co too low in energy beside many of their compounds, so one that has been made can seem unstable, most of all where that element is among its competing phases.", "r²SCAN can give a metal moments that are too large, or that the real one lacks, and can choose the wrong order."], "structure": {"cell": {"a": 3.049, "c": 21.125}, "sites": [["Mo", "2a", 0, 0, 0], ["Mo", "4e", 0, 0, 0.287], ["Cr", "4e", 0, 0, 0.1415], ["Cr", "4e", 0, 0, 0.4299]], "relaxed_in": "r²SCAN", "starting_structure": "a calculated one from the Alexandria database"}, "values": {"is_altermagnet": false, "largest_spin_moment_within_a_sphere_μB": 2.11}, "ground_state": {"method": "r²SCAN", "program": "dft", "energy_above_hull_meV_per_atom": 152, "magnetic_order": "antiferromagnetic"}, "notes_on_the_results": {"notes": ["In the calculated order, spins are opposed in all of the Cr2–Mo1 pairs at 2.62 Å and in all of the Cr1–Cr2 pairs at 2.63 Å. An element's sites are numbered as they come in the structure. The real crystal's pattern can be another.", "It isn't an altermagnet, since a translation takes one spin's atoms to the other's, which makes the two spins' bands the same at every k-point. None of the orders that were searched is one."]}}